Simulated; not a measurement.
{"formula": "Sr5Sn2As6", "space_group": "Pbam", "property": "phonon spectrum", "method": {"name": "harmonic phonons by finite displacements in r²SCAN+rVV10", "program": "The DFT code for the forces and phonopy 4.13 for the interpolation, with our own scripts for the force constants and sums", "known_error": "In our tests of r²SCAN on insulators without moments, the highest optical frequency at Γ, without any longitudinal shift, was typically 1.3% from the measured one (91 crystals) and the entropy at 298 K 1.2% (62), with nine in ten within about 6 and 4%, but one soft polar mode was 30% too low."}, "notes": ["The force constants are from frozen waves at 8 distinct wavevectors, on a superlattice that is at least 8 Å across.", "The LO–TO splitting is from Born charges and ε∞ found by perturbation theory with r²SCAN.", "The optical frequencies at Γ are without the shift of the longitudinal modes.", "On a superlattice under 10 Å across the displacements may be off by 5% or more, since it has few of the long waves on which they rest.", "The sums over the modes are given whether or not the crystal survives to each temperature, and leave out anharmonicity and thermal expansion.", "An instability between the calculated wavevectors could be missed, as could a weak one to a uniform strain.", "The Debye temperature is that of a Debye spectrum with the same mean frequency, and can lie far from the usual one, which rests on the sound waves.", "The dispersion's lines are in the reciprocal axes of the conventional cell, and run from Γ up to the wave that doubles the primitive cell. A point with * is interpolated, which is least sure for the lowest branches, and can make a real mode imaginary. At ζ = 0 the longitudinal modes have their shift for that direction. On a superlattice under 10 Å across, a low mode with * can be off by half or more, as one was in our test of HfVGe.", "Wavevectors q are in the reciprocal axes of the conventional cell.", "The values leave out spin–orbit coupling."], "caution": "The crystal's structure or ground state is in some doubt; see the notes after the results.", "values": {"has_imaginary_modes": false, "highest_frequency_cm-1": 231, "optical_frequencies_at_gamma_cm-1": [40, 41, 47, 49, 53, 61, 62, 64, 68, 70, 70, 71, 72, 72, 74, 75, 76, 76, 80, 81, 86, 86, 87, 92, 92, 93, 93, 99, 103, 106, 109, 110, 114, 116, 119, 119, 123, 123, 128, 129, 130, 131, 133, 133, 137, 137, 141, 142, 143, 145, 145, 145, 148, 148, 154, 158, 164, 165, 169, 177, 178, 178, 178, 186, 188, 190, 193, 209, 210, 213, 215, 218, 225, 228, 228], "highest_longitudinal_frequency_at_gamma_cm-1": 230, "frequencies_at_zone_boundary_cm-1": {"q = (1/2, 0, 0)": [25, 25, 34, 34, 45, 45, 47, 47, 58, 58, 61, 61, 66, 66, 71, 71, 75, 75, 75, 75, 84, 84, 86, 86, 88, 88, 88, 88, 94, 94, 99, 99, 111, 111, 112, 112, 120, 120, 120, 120, 123, 123, 130, 130, 131, 131, 134, 134, 142, 142, 143, 143, 147, 147, 148, 148, 157, 157, 160, 160, 168, 168, 177, 177, 178, 178, 187, 187, 192, 192, 210, 210, 217, 217, 227, 227, 228, 228], "q = (0, 1/2, 0)": [26, 26, 30, 30, 44, 44, 44, 44, 58, 58, 68, 68, 69, 69, 73, 73, 74, 74, 74, 74, 79, 79, 80, 80, 88, 88, 90, 90, 96, 96, 100, 100, 106, 106, 114, 114, 119, 119, 122, 122, 123, 123, 130, 130, 130, 130, 136, 136, 142, 142, 143, 143, 146, 146, 147, 147, 157, 157, 162, 162, 169, 169, 177, 177, 178, 178, 189, 189, 191, 191, 210, 210, 215, 215, 222, 222, 229, 229], "q = (1/2, 1/2, 0)": [32, 32, 33, 33, 38, 38, 44, 44, 65, 65, 66, 66, 69, 69, 71, 71, 75, 75, 77, 77, 80, 80, 82, 82, 85, 85, 88, 88, 93, 93, 96, 96, 111, 111, 114, 114, 120, 120, 121, 121, 122, 122, 130, 130, 131, 131, 135, 135, 143, 143, 146, 146, 146, 146, 148, 148, 156, 156, 163, 163, 167, 167, 178, 178, 178, 178, 189, 189, 190, 190, 210, 210, 217, 217, 223, 223, 231, 231], "q = (0, 0, 1/2)": [61, 62, 67, 67, 67, 73, 73, 74, 77, 78, 79, 81, 83, 84, 85, 86, 87, 94, 94, 94, 94, 96, 97, 100, 102, 103, 104, 104, 105, 106, 107, 108, 109, 111, 116, 117, 118, 119, 120, 127, 127, 131, 132, 132, 133, 139, 142, 143, 144, 145, 146, 148, 148, 151, 158, 158, 159, 162, 167, 168, 169, 170, 170, 171, 172, 173, 184, 187, 188, 188, 198, 198, 201, 202, 204, 205, 209, 212], "q = (0, 1/2, 1/2)": [62, 62, 68, 68, 69, 69, 74, 74, 78, 78, 79, 79, 81, 81, 86, 86, 88, 88, 94, 94, 99, 99, 99, 99, 102, 102, 102, 102, 103, 103, 108, 108, 110, 110, 115, 115, 119, 119, 127, 127, 129, 129, 135, 135, 136, 136, 138, 138, 144, 144, 148, 148, 153, 153, 158, 158, 158, 158, 168, 168, 170, 170, 171, 171, 172, 172, 185, 185, 188, 188, 198, 198, 201, 201, 205, 205, 211, 211], "q = (1/2, 0, 1/2)": [65, 65, 67, 67, 71, 71, 72, 72, 77, 77, 80, 80, 85, 85, 87, 87, 88, 88, 88, 88, 96, 96, 97, 97, 101, 101, 103, 103, 106, 106, 112, 112, 113, 113, 116, 116, 116, 116, 122, 122, 129, 129, 132, 132, 135, 135, 144, 144, 144, 144, 148, 148, 150, 150, 156, 156, 162, 162, 168, 168, 169, 169, 170, 170, 172, 172, 186, 186, 189, 189, 199, 199, 200, 200, 206, 206, 210, 210], "q = (1/2, 1/2, 1/2)": [67, 67, 68, 68, 72, 72, 74, 74, 75, 75, 77, 77, 83, 83, 84, 84, 93, 93, 94, 94, 95, 95, 97, 97, 99, 99, 100, 100, 105, 105, 111, 111, 112, 112, 117, 117, 118, 118, 126, 126, 129, 129, 130, 130, 136, 136, 141, 141, 143, 143, 149, 149, 152, 152, 158, 158, 159, 159, 168, 168, 170, 170, 170, 170, 171, 171, 186, 186, 189, 189, 199, 199, 200, 200, 207, 207, 209, 209]}, "dispersion_cm-1": {"(ζ, 0, 0)": {"ζ = 0": [0, 0, 0, 40, 41, 47, 49, 53, 62, 62, 64, 68, 70, 70, 71, 72, 72, 74, 75, 76, 76, 80, 81, 86, 87, 88, 92, 92, 93, 94, 99, 103, 106, 109, 110, 114, 119, 119, 119, 123, 123, 128, 129, 129, 131, 133, 137, 137, 141, 142, 143, 144, 145, 145, 145, 148, 148, 158, 164, 165, 165, 170, 177, 178, 178, 178, 186, 188, 190, 193, 209, 213, 215, 219, 224, 225, 227, 230], "ζ = 1/4*": [13, 18, 26, 35, 42, 47, 47, 50, 60, 61, 63, 64, 68, 70, 71, 72, 72, 75, 75, 78, 81, 82, 83, 84, 86, 89, 89, 91, 93, 95, 99, 100, 106, 111, 112, 117, 119, 119, 120, 121, 122, 125, 130, 131, 131, 133, 135, 136, 141, 142, 142, 144, 146, 146, 146, 148, 152, 157, 162, 164, 166, 169, 177, 178, 178, 178, 187, 188, 191, 193, 209, 211, 216, 218, 225, 225, 228, 229], "ζ = 1/2": [25, 25, 34, 34, 45, 45, 47, 47, 58, 58, 61, 61, 66, 66, 71, 71, 75, 75, 75, 75, 84, 84, 86, 86, 88, 88, 88, 88, 94, 94, 99, 99, 111, 111, 112, 112, 120, 120, 120, 120, 123, 123, 130, 130, 131, 131, 134, 134, 142, 142, 143, 143, 147, 147, 148, 148, 157, 157, 160, 160, 168, 168, 177, 177, 178, 178, 187, 187, 192, 192, 210, 210, 217, 217, 227, 227, 228, 228]}, "(0, ζ, 0)": {"ζ = 0": [0, 0, 0, 40, 41, 47, 50, 53, 61, 62, 64, 68, 70, 70, 71, 72, 73, 74, 75, 76, 76, 80, 81, 86, 86, 87, 92, 92, 93, 93, 99, 103, 106, 109, 110, 115, 116, 119, 119, 123, 123, 128, 129, 131, 132, 133, 133, 137, 137, 141, 143, 144, 145, 145, 148, 148, 154, 155, 164, 165, 169, 170, 177, 178, 178, 178, 187, 188, 190, 193, 209, 210, 215, 218, 219, 225, 228, 230], "ζ = 1/4*": [13, 16, 23, 36, 41, 43, 47, 55, 57, 64, 66, 67, 70, 70, 71, 71, 72, 74, 76, 76, 77, 77, 82, 83, 87, 88, 90, 91, 92, 99, 99, 103, 105, 109, 112, 116, 116, 119, 120, 122, 123, 128, 129, 130, 131, 132, 133, 138, 140, 142, 142, 143, 145, 147, 148, 148, 155, 156, 163, 165, 169, 170, 177, 178, 178, 178, 187, 189, 190, 192, 209, 210, 215, 216, 221, 224, 228, 230], "ζ = 1/2": [26, 26, 30, 30, 44, 44, 44, 44, 58, 58, 68, 68, 69, 69, 73, 73, 74, 74, 74, 74, 79, 79, 80, 80, 88, 88, 90, 90, 96, 96, 100, 100, 106, 106, 114, 114, 119, 119, 122, 122, 123, 123, 130, 130, 130, 130, 136, 136, 142, 142, 143, 143, 146, 146, 147, 147, 157, 157, 162, 162, 169, 169, 177, 177, 178, 178, 189, 189, 191, 191, 210, 210, 215, 215, 222, 222, 229, 229]}, "(0, 0, ζ)": {"ζ = 0": [0, 0, 0, 40, 41, 47, 49, 53, 61, 62, 64, 68, 70, 70, 72, 72, 72, 74, 75, 76, 76, 80, 81, 86, 86, 88, 92, 92, 93, 93, 99, 103, 106, 109, 110, 114, 116, 119, 119, 123, 123, 129, 129, 129, 131, 133, 133, 137, 137, 141, 142, 143, 145, 145, 145, 148, 154, 158, 161, 164, 165, 169, 177, 178, 178, 186, 188, 190, 193, 201, 209, 210, 213, 215, 219, 225, 228, 228], "ζ = 1/4*": [40, 43, 55, 58, 59, 61, 62, 65, 69, 70, 71, 72, 78, 80, 80, 81, 85, 86, 89, 89, 92, 94, 94, 96, 99, 99, 99, 100, 103, 103, 107, 108, 108, 111, 112, 113, 113, 115, 122, 124, 125, 126, 126, 129, 129, 133, 133, 136, 140, 140, 144, 146, 151, 152, 153, 155, 155, 156, 157, 159, 161, 167, 179, 180, 180, 184, 185, 186, 187, 195, 206, 207, 207, 210, 213, 213, 213, 215], "ζ = 1/2": [61, 62, 67, 67, 67, 73, 73, 74, 77, 78, 79, 81, 83, 84, 85, 86, 87, 94, 94, 94, 94, 96, 97, 100, 102, 103, 104, 104, 105, 106, 107, 108, 109, 111, 116, 117, 118, 119, 120, 127, 127, 131, 132, 132, 133, 139, 142, 143, 144, 145, 146, 148, 148, 151, 158, 158, 159, 162, 167, 168, 169, 170, 170, 171, 172, 173, 184, 187, 188, 188, 198, 198, 201, 202, 204, 205, 209, 212]}}, "density_of_states": {"bin_width_cm-1": 20, "percent_of_modes": [0, 1, 5, 12, 16, 14, 13, 13, 8, 7, 8, 1]}, "mean_frequency_cm-1": 126, "mean_frequency_by_element_cm-1": {"Sr": 109, "Sn": 132, "As": 138}, "debye_temperature_of_the_mean_frequency_K": 241, "widest_gap_cm-1": 0, "zero_point_energy_meV_per_atom": 23.4, "vibrational_free_energy_meV_per_atom": {"50 K": 23, "100 K": 17, "200 K": -7, "298 K": -44, "600 K": -198, "1000 K": -463}, "vibrational_entropy_J_per_K_mol_atoms": {"50 K": 5.3, "100 K": 15.6, "200 K": 30.4, "298 K": 39.9, "600 K": 57.0, "1000 K": 69.7}, "isochoric_heat_capacity_J_per_K_mol_atoms": {"50 K": 10.4, "100 K": 18.9, "200 K": 23.1, "298 K": 24.1, "600 K": 24.7, "1000 K": 24.9}, "isochoric_specific_heat_at_298_K_J_per_g_K": 0.278, "mean_on_site_force_constant_N_per_m": {"Sr": 67, "Sn": 148, "As": 94}, "rms_displacement_along_one_axis_at_298_K_Å": {"Sr": 0.104, "Sn": 0.094, "As": 0.099}, "rms_displacement_along_one_axis_at_0_K_Å": {"Sr": 0.045, "Sn": 0.038, "As": 0.044}, "rms_displacement_by_axis_at_298_K_Å": {"Sr": {"a": 0.104, "b": 0.101, "c": 0.108}, "Sn": {"a": 0.094, "b": 0.095, "c": 0.093}, "As": {"a": 0.098, "b": 0.102, "c": 0.098}}}, "structure": {"cell": {"a": 12.466, "b": 14.123, "c": 4.248}, "sites": [["Sr", "2a", 0, 0, 0], ["Sr", "4g", 0.1213, 0.2417, 0], ["Sr", "4g", 0.1293, 0.5681, 0], ["Sn", "4h", 0.2143, 0.8955, 0.5], ["As", "4g", 0.1315, 0.8039, 0], ["As", "4h", 0.0768, 0.397, 0.5], ["As", "4h", 0.1702, 0.0774, 0.5]], "relaxed_in": "r²SCAN+rVV10", "starting_structure": "a measured one from the Crystallography Open Database"}, "ground_state": {"method": "r²SCAN+rVV10", "program": "dft", "energy_above_hull_meV_per_atom": 0, "magnetic_order": "none"}, "notes_on_the_results": {"notes": ["The zone's boundary is listed only where a wave doubles the cell. The softest mode there has 38% of its kinetic energy on As, 38% on Sr and 24% on Sn, and moves the atoms mostly along c.", "The spectrum has no gap wider than 6 cm⁻¹.", "The remaining notes are on the crystal's structure and ground state.", "In r²SCAN+rVV10, a gap as narrow as this crystal's is often half the real one, or less."]}, "run_times": {"this_property": ["r²SCAN+rVV10 single point, 113 runs: from 32 s (26 atoms, 96 k-points) to 5.9 min (52 atoms, 48 k-points) on 16 vCPUs, summing to 3.5 h.", "r²SCAN DFPT permittivity and Born charges with their ground state (26 atoms, 81 k-points, further k-points of its own for the field's response): 5.6 min on 16 vCPUs (Intel Xeon).", "phonopy, phonon spectrum and thermal properties from given force constants (26 atoms): 4 s on 4 vCPUs (AMD EPYC).", "phonopy, phonon density of states from given force constants (26 atoms): 2 s on 4 vCPUs (AMD EPYC).", "phonopy, phonon dispersion from given force constants (26 atoms): 2 s on 4 vCPUs (AMD EPYC).", "Together these used 57 vCPU-hours."]}}